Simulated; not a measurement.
{"formula": "Si3N4", "space_group": "P31c", "property": "point defect", "of": {"defect": "Ti on Si's site", "site": ["Si", "6c", 0.082, 0.5125, 0]}, "method": {"name": "HSE06 supercell at one k-point, with the atoms relaxed from where r²SCAN left them after a search in PBEsol, and corrected for its size, with r²SCAN's changes of energy in a larger supercell of 168 atoms", "program": "VASP 6.6.1, with our DFT code for the band gap and the permittivities, and pydefect 0.10.1 for the correction", "known_error": "This sort of defect wasn't checked systematically, but donors' levels deeper than 0.1 eV were 0.3 eV from measured ones on average, and anion vacancies' 0.5 eV; those tests had no larger supercell and no relaxation in the hybrid."}, "notes": ["An electron that might trap itself beside it wasn't sought. An element's sites are numbered in the order in which the structure lists them.", "The remaining notes are on the crystal's structure and ground state.", "The gap in r²SCAN is typically 20 to 30% too narrow, by our tests."], "caution": "Some of these results are doubtful; see the notes after them.", "structure": {"cell": {"a": 7.752, "c": 5.62}, "sites": [["Si", "6c", 0.082, 0.5125, 0], ["Si", "6c", 0.0863, 0.8329, 0.2921], ["N", "2a", 0, 0, 0.2927], ["N", "2b", "1/3", "2/3", 0.9444], ["N", "6c", 0.0034, 0.6852, 0.0386], ["N", "6c", 0.0455, 0.3902, 0.2727]], "relaxed_in": "r²SCAN", "starting_structure": "a calculated one from the Materials Project"}, "values": {"stable_charges": null, "transition_levels": null}, "ground_state": {"method": "r²SCAN", "program": "our DFT code", "energy_above_hull_meV_per_atom": 0, "magnetic_order": "none"}, "notes_on_the_results": {"notes": ["Charges from +2 to −2 were calculated, in a supercell of 84 atoms whose images lie 9.6 Å apart. There, at one mean-value k-point, away from Γ, VASP relaxed 72 defect structures with PBEsol, and then, with r²SCAN, the best at each charge that the defect held. A relaxation stops, often at its first step in the second functional, once it is predicted to gain under 4 meV more in the first or 8 meV in the second, and that gain is counted. One that runs out of steps may have up to 50 meV left. The size correction (after Kumagai and Oba) uses a static permittivity of 7.6 to 7.8 by axis. Each of two sites of Si had its own search through the charges. The numbers here are for the site Si1, on which the defect costs least in r²SCAN, to within 0.1 eV, in mid-gap.", "VASP then relaxed the perfect cell and six of the defect's structures in HSE06, on the same lattice. The perfect cell's atoms moved by up to 0.01 Å, which gained 0.00 eV, and the defect's structures were given the same moves beforehand. The valence-band top is the perfect cell's highest level, moved by r²SCAN's step from its k-point to the true top, and the gap of 6.1 eV is HSE06's by our DFT code.", "With r²SCAN, VASP also relaxed the states that are stable or nearly so in a larger supercell, of 168 atoms whose images lie 13.4 Å apart, and corrected them likewise. That changed their energies by −0.02 eV at +1, −0.01 eV at 0, −0.04 eV at −1 and −0.09 eV at −2. HSE06 wasn't run in that cell, and its energies at those charges are given the same changes.", "Its levels in HSE06 aren't settled, since the study in r²SCAN, with self-interaction taken out, traps a hole on it, and the hybrid binds it less than that study does, and by under 0.6 eV if at all, starting from a structure from that study.", "Counting from the valence-band top, the study from r²SCAN's energies, in the same gap, has (+1/0) at 0.31 eV; (0/−1) at 4.17 eV; (−1/−2) at 5.62 eV. That study's energy at a charge of +1 isn't plain r²SCAN's, whose self-interaction tends to spread a carrier. The trapped hole's energy is taken from its orbital, as calculated in the same structure without that carrier. Not all of that study's levels are settled.", "These further numbers aren't settled. By HSE06's own states, at +2, +1, 0, −1 and −2, (+1/0) lies 0.01 eV inside the valence band, (0/−1) lies 2.33 eV below the conduction-band bottom and (−1/−2) lies 0.58 eV below the conduction-band bottom. The energy of so spread a hole depends on the cell. At its one k-point, the perfect crystal's highest filled level lies 0.09 eV below the valence-band top, and the hole gains up to 0.15 eV by exchange with itself.", "Another form of this crystal is 3 meV per atom lower, so this one may be unstable to a distortion that this supercell can't hold."]}, "run_times": {"this_property": ["Our DFT code, r²SCAN single point (28 atoms, 36 k-points): 8 s on 4 vCPUs (AMD EPYC).", "Our DFT code, HSE06 single point with band energies (28 atoms, 24 k-points, bands at 1 k-point): 51 s on 16 vCPUs (AMD EPYC).", "Our DFT code, r²SCAN single point with band energies (28 atoms, 80 k-points, bands at 4 k-points): 10 s on 4 vCPUs (AMD EPYC).", "Our DFT code, r²SCAN DFPT Γ-point phonons, permittivity and Born charges with their ground state (28 atoms, 36 k-points, 36-point k-mesh for the density and further k-points of its own for the field's response): 52 s on 16 vCPUs (AMD EPYC).", "pydefect, finite-size charge corrections, 93 runs: 1 to 5 s each on 4 vCPUs, summing to 3.5 min.", "Its runs, timed or not, include those on the perfect crystal, and the semilocal search for the defect's structures."]}}